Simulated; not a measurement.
{"formula": "HgC4N2H4Br2", "space_group": "C2/m", "property": "relaxed structure and formation energy", "method": {"name": "r²SCAN+rVV10", "program": "dft", "known_error": "On molecular and organic crystals with hydrogen in our tests, none with a Hubbard U, it put 14 formation energies 0.1 eV per atom below their measured enthalpies, and made volumes 5% too small, on average. Its competing phases and elements may have used any of our builds. Put on one zero, their energies agreed within 0.13 meV per atom in nine of ten, but about one magnetic run in fifty ended in another state."}, "notes": ["A learned potential took the relaxation's first steps, and DFT finished it. No distortion of lower symmetry was looked for, except any that an order of spins or orbitals brings, so the crystal may be unstable against one.", "The values with spin–orbit coupling rest on a further run, with no atom moved. All the others leave it out.", "The hull is built from a list of measured and predicted phases of these elements, in the same method. Most of those were relaxed by a learned potential and then loosely by DFT, which in a few left the potential's cell as it was.", "The formation energy leaves out zero-point energy, which matters with so much hydrogen.", "An organic compound can lie far above the hull and still keep, since its bonds change only over high barriers.", "The gap in r²SCAN+rVV10 is typically 20 to 30% too narrow, by our tests."], "caution": "Some of these results are doubtful; see the notes after them.", "structure": {"cell": {"a": 12.265, "b": 7.67, "c": 3.905, "beta": 94.79}, "sites": [["Hg", "2a", 0, 0, 0], ["C", "8j", 0.0881, 0.4094, 0.9233], ["N", "4g", 0, 0.3207, 0], ["H", "8j", 0.159, 0.3357, 0.859], ["Br", "4i", 0.1637, 0, 0.5308]], "relaxed_in": "r²SCAN+rVV10", "before_relaxation": {"source": "a measured one from the Crystallography Open Database", "space_group": "C2/m", "cell": {"a": 12.321, "b": 7.735, "c": 3.904, "beta": 95.5}, "sites": [["Hg", "2a", 0, 0, 0], ["C", "8j", 0.0877, 0.4094, 0.926], ["N", "4g", 0, 0.3201, 0], ["H", "8j", 0.151, 0.3491, 0.8725], ["Br", "4i", 0.1601, 0, 0.5106]]}}, "values": {"formation_energy_eV_per_atom": -0.107, "energy_above_hull_meV_per_atom": 249, "cohesive_energy_eV_per_atom": 4.22, "band_gap_eV": 2.19, "gap_is_direct": false, "least_direct_gap_eV": 2.54, "density_g_per_cm3": 4.0, "volume_Å3_per_atom": 14.08, "magnetic_order": "none", "formation_energy_with_spin_orbit_eV_per_atom": -0.104, "band_gap_with_spin_orbit_eV": 2.14, "least_direct_gap_with_spin_orbit_eV": 2.48, "dimensions_of_bonding": 2, "is_polar": false, "nearest_neighbours_Å": {"C–H": 1.08, "C–N": 1.33, "Hg–N": 2.46, "Hg–Br": 2.76}, "neighbours": {"Hg": "2 N at 2.46 Å (180° apart) and 4 Br (2 at 2.76 and 2 at 2.83 Å) [HgN₂Br₄ octahedron]", "C": "1 H at 1.08 Å, 1 N at 1.33 Å and 1 C at 1.39 Å (N–C–C 121°)", "N": "2 C at 1.33 Å (119° apart) and 1 Hg at 2.46 Å", "H": "1 C at 1.08 Å", "Br": "2 Hg at 2.76 and 2.83 Å (89° apart)"}, "shortest_distances_of_other_pairs_Å": {"Hg–Hg": 3.91}, "lowest_mixture_of_other_formulas": [{"formula": "NH4Br", "space_group": "P-43m", "share_of_atoms": 0.462, "formation_energy_eV_per_atom": -0.6, "structure_is_from": "the Materials Project"}, {"formula": "C", "share_of_atoms": 0.308}, {"formula": "HgBr", "space_group": "I4/mmm", "share_of_atoms": 0.154, "formation_energy_eV_per_atom": -0.492, "structure_is_from": "the Materials Project"}, {"formula": "N2", "space_group": "P4_2/mnm", "share_of_atoms": 0.077, "formation_energy_eV_per_atom": -0.047, "structure_is_from": "the Materials Project"}], "energy_above_that_mixture_meV_per_atom": 249}, "measured": ["Measured at 100 K: a = 12.321 Å, b = 7.735 Å, c = 3.904 Å and β = 95.50° (Mahmoudi and Morsali, CrystEngComm, 2009; COD 7201026). The relaxed volume is 1.2% smaller. In the measured cell, the relaxed fractional coordinates put every atom but H within 0.09 Å of its measured place, and every H within 0.16 Å. A measured place of H is often rough, above all where it was found with X-rays, which hardly see H and put it too near the atom that it is bonded to.", "Measured: volume 14.24 Å³/atom (100 K, diffraction)."], "notes_on_the_results": {"notes": ["Through its 2 N and 4 Br, Hg shares edges with 2 Hg. That count leaves out C.", "The strongest bonds, judged by their lengths, form layers, and the shortest contact between those is H–H at 2.74 Å. Between atoms other than H it is C–Br at 3.63 Å.", "The formation energy is relative to solid Hg, graphite, N₂ molecules, H₂ molecules and solid Br₂.", "Learned potentials relaxed some other structures of this formula and put them higher, and DFT didn't calculate them, so one may still be lower.", "No moments survive from a start with parallel spins.", "The band gap is indirect, from Γ to the zone-boundary point k = (1, 0, −0.5). The least direct gap lies at the zone-boundary point k = (1, 0, −0.5). Here k is in the reciprocal axes of the conventional cell."]}, "run_times": {"relaxation_and_ground_state": ["r²SCAN+rVV10 single point, 2 runs (13 atoms): 7 s (32 k-points) and 9 s (45 k-points, spin-polarised) on 4 vCPUs (AMD EPYC).", "r²SCAN+rVV10 relaxation, 2 runs (13 atoms): 7 s (210 k-points, 2 steps) and 12 s (45 k-points, 12 steps) on 16 vCPUs (AMD EPYC).", "r²SCAN+rVV10 single point with band energies, 2 runs (13 atoms, 48 k-points): 4 s (bands at 51 k-points) and 7 s (bands at 117 k-points) on 16 vCPUs (AMD EPYC).", "r²SCAN+rVV10 single point with band energies (13 atoms, 48 k-points, bands at 15 k-points): 8 s on 4 vCPUs (AMD EPYC).", "r²SCAN+rVV10+SOC single point with band energies (13 atoms, 32 k-points, bands at 11 k-points): 7 s on 16 vCPUs (AMD EPYC).", "Together these used 11 vCPU-minutes."]}}